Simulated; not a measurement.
{"title": "First ligand exchange, on hydroxylated monoclinic HfO₂(-111), with 2.3 terminal OH and 2.3 bridging OH per nm²: WCl₅ binds at O–H and loses Cl as HCl", "sort": "first ligand exchange", "process": "Steps of this sort occur in a precursor's half-cycle of atomic layer deposition. These molecules and this surface are one of many combinations that were calculated for comparison, and need not be a working process.", "equation": "O–H* + WCl₅ → O–WCl₄* + HCl", "notation": "A star marks what is bound to the surface.", "surface": "hydroxylated monoclinic HfO₂(-111), with 2.3 terminal OH and 2.3 bridging OH per nm²", "molecules": ["WCl₅, tungsten pentachloride", "HCl, hydrogen chloride"], "series": [{"series": "on several surfaces: WCl₅ binds at X–H and loses Cl as HCl", "what_changes": "the surface", "here": "hydroxylated monoclinic HfO₂(-111), with 2.3 terminal OH and 2.3 bridging OH per nm²"}, {"series": "on hydroxylated monoclinic HfO₂(-111), with 2.3 terminal OH and 2.3 bridging OH per nm²: MCl₅ binds at O–H and loses Cl as HCl", "what_changes": "the central atom M", "here": "W"}, {"series": "on hydroxylated monoclinic HfO₂(-111), with 2.3 terminal OH and 2.3 bridging OH per nm²: a precursor of W binds at O–H and loses Cl as HCl", "what_changes": "the rest of the precursor", "here": "WCl₅"}], "method": {"slab": "The slab was cut from the bulk crystal, with 3 trilayers, of which the lowest is held. Water was split on it, at places that were sought with the learned potential PET-MAD and ranked in r²SCAN+rVV10. Its back has the same ending, which is held too. The cell has r²SCAN+rVV10's own lattice constants. A terminal OH can lean over to bridge two Hf at almost no change of energy, so an adsorbate can move it. On the like face of ZrO₂ every OH is bridging. For this record DFT relaxed all but the 45 held atoms of the slab's 126 (Hf₃₆H₁₂O₇₈), in a periodic cell of 11.87 by 12.09 Å at 114° (1.31 nm²) that is 27.5 Å high.", "dft": "Plane-wave PAW DFT in our DFT code, with a cutoff of 540 eV (around which the plane waves fade out), the Γ point alone, Gaussian smearing of 0.01 eV and a dipole correction. Each gas is one molecule in a box, at the same cutoff. Structures were converged on r²SCAN+rVV10's own forces, to 0.03 eV/Å unless a doubt says otherwise, by our optimiser, in which a learned potential only chooses the next point. Each energy is then a single point with a search for lower electronic states, magnetic ones included. The values in HSE06-D3(BJ), rev-vdW-DF2 and RPBE are such single points on r²SCAN+rVV10's structures, and not those methods' own minima or saddles. RPBE has no dispersion term, so can put a state that dispersion binds, as it does a large adsorbed molecule, far too high.", "search": "Paths were searched with the potential PET-MAD (PET-MAD-S 1.6, learned from r²SCAN without spin), with D3(BJ) added. From 26 choices of reacting atoms it relaxed 224 poses with the bonds half made, tried to climb from 32 of them to saddles, and drove the bonds from 20 other starts, and found 18 paths, repeats included. The choices were of these sorts: at an OH bonded to one Hf, with that group's own hydrogen; at an OH bonded to two Hf, with that group's own hydrogen; at an OH bonded to two Hf, with the proton of a neighbour, an OH bonded to one Hf; at an OH bonded to one Hf, with the proton of a neighbour, an OH bonded to two Hf; at an O atom bonded to three Hf, with the proton of a neighbour, an OH bonded to two Hf; at an O atom bonded to three Hf, with the proton of a neighbour, an OH bonded to one Hf; at an OH bonded to one Hf, with that group's own hydrogen, from a start that also touches an O atom bonded to three Hf; at an OH bonded to two Hf, with that group's own hydrogen, from a start that also touches an OH bonded to one Hf; and 2 more. A second learned potential made 192 further searches for saddles and relaxed 200 poses of the adsorbed gas. 5 of the lowest paths were then tried in DFT. The record gives one that runs downhill from the gas if there is one, and otherwise the lowest, preferring those without side reactions. Each saddle has a negative curvature in DFT, and was followed down on both sides. A lower path, or another reaction altogether, may exist. Any barrier between the gas and the path's start wasn't searched for in DFT.", "zero_point_terms": "They are harmonic, from the vibrations of 14 atoms at and around the reacting bonds, with all the others held. Each is for r²SCAN+rVV10's own states, and needn't suit a method whose value is between others.", "warnings": "The optimiser's points go through the program's interface for dynamics, which can warn of a trajectory's energy whenever the search jumps to an unrelated structure. A real change of electronic state at a given structure shows against its single point, and is then listed as a doubt."}, "known_errors": ["This sort of step missed our check against measurements. Against 4 measured apparent activation energies, of silanes with silica's OH and of water with Al–CH₃, with zero-point terms added, r²SCAN+rVV10 was off by 0.27 eV on average (31% of their mean size), and too low in 2. On the same structures the error was 0.26 eV (30%) in HSE06-D3(BJ), 0.28 eV (33%) in rev-vdW-DF2, 0.48 eV (56%) in RPBE. Of 5 differences over 0.3 eV between those cases, r²SCAN+rVV10 had the right sign in 3, and was off by 0.45 eV (55%) on average. One reference was measured in supercritical CO₂, and one is our slope through two measured rates. No barrier of a metal precursor, or on a nitride, was checked. As a rough test of energies, one molecule's ligand exchanges in r²SCAN+rVV10 released this share of a whole cycle's measured heat, which includes the film's condensation: 72% for Al₂O₃.", "In 97 random steps of this kind, searched with one potential, a second search with twice the tries found a path more than 0.1 eV lower, or one with no barrier, in 16, where barriers averaged 0.9 eV. Three slower ones hadn't ended, and neither search can find a mechanism that wasn't among its routes.", "On our structures, mostly of non-metals, VASP's single points repeated 133 of r²SCAN+rVV10's barriers to 0.008 eV on average (1% of their mean size), and 159 reaction energies to 0.012 eV (1%). A finer k-mesh moved such values by under 0.01 eV on average (under 1%), and by 0.17 eV at most.", "Energies are electronic ones, extrapolated to no smearing, with no zero-point, thermal or entropy terms and no spin–orbit coupling. They hold for this slab and coverage, and the slab's size wasn't varied for this case."], "doubts": ["Some of these results are doubtful; see the notes after them."], "reacting_bonds": {"site_and_mechanism": "at an O atom bonded to three Hf, with the proton of a neighbour, an OH bonded to one Hf", "bonds_to_form": ["H124–Cl129", "W127–O109"], "bonds_to_break": ["O121–H124"], "bonds_free_to_break_or_stay": ["W127–Cl129"]}, "outcome": "Two saddles were found on the path.", "values": [{"quantity": "barrier"}, {"quantity": "saddle's energy from the gas"}, {"quantity": "reverse barrier"}, {"quantity": "adsorption energy", "definition": "The energy of the adsorbed complex less that of the reactants apart. It's negative where the gas binds. The value includes a change of the surface's own, in which Hf97–O121 and O115–H118 parted. Only places near the reacting sites were searched.", "eV": {"r²SCAN+rVV10": -3.36, "HSE06-D3(BJ)": -3.68, "rev-vdW-DF2": -2.88, "RPBE": -1.34}, "agreement": "The slab's 3 methods with dispersion agree on the sign, and span 0.80 eV, or 24% of r²SCAN+rVV10's value. RPBE, without dispersion, has the same sign as r²SCAN+rVV10.", "zero_point_term_to_add_eV": {"r²SCAN+rVV10": 0.05}}, {"quantity": "reaction energy", "definition": "The energy of the products apart less that of the reactants apart. It's negative where the step releases energy. The surface after was relaxed from this path's end, and may not be in its lowest form.", "eV": {"r²SCAN+rVV10": -2.35, "HSE06-D3(BJ)": -2.62, "rev-vdW-DF2": -1.95, "RPBE": -0.71}, "agreement": "The slab's 3 methods with dispersion agree on the sign, and span 0.67 eV, or 29% of r²SCAN+rVV10's value. RPBE, without dispersion, has the same sign as r²SCAN+rVV10.", "zero_point_term_to_add_eV": {"r²SCAN+rVV10": -0.11}}, {"quantity": "reaction energy to the lowest product found", "definition": "The same equation's energy, to the lowest product of a separate search over sites and conformers, which a learned potential proposed and DFT relaxed. No path to that product was calculated. This case's series take this value. Its route or site, before it relaxed: at an O atom bonded to three Hf, with the proton of a neighbour, an OH bonded to one Hf.", "eV": {"r²SCAN+rVV10": -2.49, "HSE06-D3(BJ)": -2.78, "rev-vdW-DF2": -2.04, "RPBE": -0.72}, "agreement": "The slab's 3 methods with dispersion agree on the sign, and span 0.74 eV, or 30% of r²SCAN+rVV10's value. RPBE, without dispersion, has the same sign as r²SCAN+rVV10."}, {"quantity": "reaction energy before anything leaves", "definition": "The energy of the path's end less that of the reactants apart.", "eV": {"r²SCAN+rVV10": -3.05, "HSE06-D3(BJ)": -3.31, "rev-vdW-DF2": -2.55, "RPBE": -0.74}, "agreement": "The slab's 3 methods with dispersion agree on the sign, and span 0.76 eV, or 25% of r²SCAN+rVV10's value. RPBE, without dispersion, has the same sign as r²SCAN+rVV10.", "zero_point_term_to_add_eV": {"r²SCAN+rVV10": -0.09}}, {"quantity": "desorption energy of what leaves", "definition": "The energy of the products apart less that of the path's end. It includes the surface's relaxation afterwards, and no barrier to it was searched for.", "eV": {"r²SCAN+rVV10": 0.7, "HSE06-D3(BJ)": 0.69, "rev-vdW-DF2": 0.6, "RPBE": 0.03}, "agreement": "The slab's 3 methods with dispersion agree on the sign, and span 0.10 eV, or 14% of r²SCAN+rVV10's value.", "zero_point_term_to_add_eV": {"r²SCAN+rVV10": -0.02}}], "notes": ["HSE06-D3(BJ)'s values are less sure, since the program warned of saddle 1 and the adsorbed complex (dispersion reference change)."], "states": {"about": "All of these are r²SCAN+rVV10's, unless a key names another method. An atom's number is its place in the cell, and a bonded neighbour is any atom within about 1.3 times the sum of the covalent radii, which at a saddle can be a mere contact. Energies count from the surface before the step, with any arriving gas far away. An imaginary wavenumber is from DFT's curvature along a direction that the optimiser's model gave, so its size is a lower limit. Stiff vibrations are the harmonic ones above 1300 cm⁻¹, of the atoms around the reacting bonds alone. Atoms' moments are Hirshfeld's. A slab's gap and edges are those of the whole thin slab at its k-points, surface states and underside included, so they aren't the material's own. Where a molecule has no bound empty level, its LUMO is a state of its box. The dipole is the whole cell's, and is positive where its positive end is on top.", "in_order": [{"state": "the surface before the step", "is": "a minimum", "lengths_Å": {"O121–H124": 0.96}, "stiff_vibrations_per_cm": [3172, 3840], "bonded_neighbours_Å": {"O121": "H124 0.96, Hf97 2.03", "H124": "O121 0.96"}, "bader_charges_e": {"O109": -1.38, "O121": -1.25, "H124": 0.57}, "gap_eV": {"r²SCAN+rVV10": 4.86, "HSE06-D3(BJ)": 5.98}, "band_edges_from_the_vacuum_eV": {"r²SCAN+rVV10": {"highest_filled": -7.01, "lowest_empty": -2.15}, "HSE06-D3(BJ)": {"highest_filled": -7.74, "lowest_empty": -1.76}}, "dipole_e_Å": 0.01}, {"state": "the arriving gas", "is": "a molecule of WCl₅", "lengths_Å": {"W127–Cl129": 2.24}, "bonded_neighbours_Å": {"W127": "Cl132 2.23, Cl131 2.23, Cl129 2.24, Cl128 2.31, Cl130 2.31", "Cl129": "W127 2.24"}, "bader_charges_e": {"W127": 2.25, "Cl129": -0.43}, "moments_muB": {"molecule": 1.0, "W127": 0.74}, "homo_lumo_gap_eV": {"r²SCAN+rVV10": 0.53, "HSE06-D3(BJ)": 1.55}}, {"state": "the adsorbed complex", "is": "a minimum off the path, the lowest that was found with the gas whole, which may lie at another site", "energy_eV": -3.36, "lengths_Å": {"W127–Cl129": 2.58, "W127–O115": 1.82, "Cl130–Hf108": 2.59}, "stiff_vibrations_per_cm": [1587, 3641, 3794], "bonded_neighbours_Å": {"Hf108": "O95 2.06, O82 2.07, O87 2.09, O110 2.16, O113 2.19, O115 2.38, Cl130 2.59", "O115": "W127 1.82, Hf92 2.21, Hf108 2.38", "W127": "O115 1.82, Cl131 2.28, Cl128 2.28, Cl132 2.29, Cl130 2.54, Cl129 2.58", "Cl129": "W127 2.58, Hf97 2.71", "Cl130": "W127 2.54, Hf108 2.59"}, "bader_charges_e": {"Hf108": 2.71, "O115": -1.15, "W127": 2.42, "Cl129": -0.67, "Cl130": -0.62, "sum over the atoms from the gas": -0.38}, "moments_muB": {"cell": 1.0, "W127": 0.77}, "gap_eV": {"r²SCAN+rVV10": 1.32, "HSE06-D3(BJ)": 2.38}, "dipole_e_Å": -0.4, "other_bonds_since_the_reactants": "Hf97–Cl129, Hf107–O121, Hf108–Cl130, O115–W127 and H118–O121 formed, and Hf97–O121 and O115–H118 parted"}, {"state": "the path's start", "is": "a minimum", "energy_eV": -2.6, "lengths_Å": {"H124–Cl129": 3.51, "W127–O109": 3.6, "O121–H124": 1.1, "W127–Cl129": 2.3}}, {"state": "saddle 1", "is": "a saddle", "energy_eV": -2.0, "lengths_Å": {"H124–Cl129": 2.31, "W127–O109": 2.96, "O121–H124": 0.97, "W127–Cl129": 2.39}, "angles_deg": {"O121–H124–Cl129": 106, "W127–Cl129–H124": 64, "Cl129–W127–O109": 129}, "imaginary_wavenumber_per_cm": 71, "stiff_vibrations_per_cm": [3571, 3671], "bonded_neighbours_Å": {"O121": "H124 0.97, W127 1.98, Hf97 2.21", "H124": "O121 0.97", "W127": "O121 1.98, Cl128 2.27, Cl132 2.35, Cl130 2.37, Cl129 2.39, Cl131 2.40", "Cl129": "W127 2.39"}, "bader_charges_e": {"O109": -1.35, "O121": -1.21, "H124": 0.62, "W127": 2.42, "Cl129": -0.54}, "moments_muB": {"cell": 1.0, "W127": 0.76}, "gap_eV": {"r²SCAN+rVV10": 0.75, "HSE06-D3(BJ)": 1.79}, "dipole_e_Å": -0.47}, {"state": "intermediate 1", "is": "a minimum", "energy_eV": -2.34, "lengths_Å": {"H124–Cl129": 2.16, "W127–O109": 2.1, "O121–H124": 0.97, "W127–Cl129": 2.43}}, {"state": "saddle 2", "is": "a saddle", "energy_eV": -1.84, "lengths_Å": {"H124–Cl129": 1.48, "W127–O109": 2.16, "O121–H124": 1.26, "W127–Cl129": 2.95}, "angles_deg": {"O121–H124–Cl129": 149, "W127–Cl129–H124": 53, "Cl129–W127–O109": 130}, "imaginary_wavenumber_per_cm": 634, "stiff_vibrations_per_cm": [1324, 3434], "bonded_neighbours_Å": {"O121": "H124 1.26, W127 1.89, Hf97 2.13", "H124": "O121 1.26, Cl129 1.48", "W127": "O121 1.89, O109 2.16, Cl128 2.29, Cl132 2.35, Cl130 2.41, Cl131 2.43, Cl129 2.95", "Cl129": "H124 1.48, W127 2.95"}, "bader_charges_e": {"O109": -1.32, "O121": -1.15, "H124": 0.52, "W127": 2.44, "Cl129": -0.54}, "moments_muB": {"cell": 1.0, "W127": 0.77}, "gap_eV": {"r²SCAN+rVV10": 0.96, "HSE06-D3(BJ)": 2.04}, "dipole_e_Å": -0.68}, {"state": "the path's end", "is": "a minimum", "energy_eV": -3.05, "lengths_Å": {"H124–Cl129": 1.4, "W127–O109": 2.18, "O121–H124": 1.41, "W127–Cl129": 4.31}, "stiff_vibrations_per_cm": [1511, 3454], "bonded_neighbours_Å": {"O121": "W127 1.81, Hf97 2.23", "H124": "Cl129 1.40", "W127": "O121 1.81, O109 2.18, Cl128 2.28, Cl130 2.34, Cl132 2.36, Cl131 2.40", "Cl129": "H124 1.40, Hf101 2.79"}, "bader_charges_e": {"O109": -1.36, "O121": -1.1, "H124": 0.49, "W127": 2.46, "Cl129": -0.51}, "moments_muB": {"cell": 1.0, "W127": 0.75}, "gap_eV": {"r²SCAN+rVV10": 1.13, "HSE06-D3(BJ)": 2.23}, "dipole_e_Å": -0.49}, {"state": "the surface after the step", "is": "a minimum", "lengths_Å": {"W127–O109": 2.22}, "stiff_vibrations_per_cm": [3375], "bonded_neighbours_Å": {"O121": "W127 1.76, Hf97 2.19", "W127": "O121 1.76, O109 2.22, Cl128 2.28, Cl132 2.38, Cl130 2.39, Cl131 2.42"}, "bader_charges_e": {"O109": -1.36, "O121": -1.02, "W127": 2.44}, "moments_muB": {"cell": 1.0, "W127": 0.76}, "gap_eV": {"r²SCAN+rVV10": 1.42, "HSE06-D3(BJ)": 2.52}, "band_edges_from_the_vacuum_eV": {"r²SCAN+rVV10": {"highest_filled": -5.85, "lowest_empty": -4.43}, "HSE06-D3(BJ)": {"highest_filled": -6.58, "lowest_empty": -4.06}}, "dipole_e_Å": -0.53}, {"state": "the leaving gas", "is": "a molecule of HCl", "lengths_Å": {"H124–Cl129": 1.28}, "stiff_vibrations_per_cm": [2970], "bonded_neighbours_Å": {"H124": "Cl129 1.28", "Cl129": "H124 1.28"}, "bader_charges_e": {"H124": 0.29, "Cl129": -0.29}, "homo_lumo_gap_eV": {"r²SCAN+rVV10": 7.77, "HSE06-D3(BJ)": 8.29}}]}, "structures": {"about": "Positions in Å of the reacting groups and the atoms that hold them, with the vacuum along +z. The slab is periodic in its plane, so two bonded atoms may be printed a cell apart. The minima and saddles are r²SCAN+rVV10's."}, "notes_on_the_results": {"doubts": ["The path's start lies 0.76 eV above the adsorbed complex. No path up to it was converged, so a higher saddle may lie there. Or a much easier way may start from that complex.", "By the adsorbed complex, O115–H118 parted too. The equation doesn't show that, and the energies include it.", "In the lowest product the gas's fragment has pulled O121 away from the atoms that held it. The equation doesn't show that, and the energies include it."]}, "run_times": ["search for the step's paths with the learned potential PET-MAD and D3(BJ) (132 atoms): 6,158 s on 16 vCPUs (AMD EPYC).", "first guesses at the step's saddles with the learned potential PET-MAD and D3(BJ) (132 atoms): 686 s on 16 vCPUs (AMD EPYC).", "searches for saddles and their ends with a learned potential, and not DFT, 3 runs (132 atoms): 26 to 448 s each on one shared H100.", "turning groups about their bonds, with no energies: 5 s on 4 vCPUs (AMD EPYC).", "relaxations with a learned potential, and not DFT, 2 runs (130 to 132 atoms): 40 to 48 s each on one shared H100.", "checks of the proposed structures with the learned potential PET-MAD and D3(BJ), 2 runs (132 atoms): 58 to 527 s each on 8 vCPUs (AMD EPYC).", "r²SCAN+rVV10 relaxation in our DFT code, with the learned potential PET-MAD choosing the steps, 10 runs (126 to 132 atoms): 44 to 1,143 s each on 16 vCPUs (AMD EPYC, Intel Xeon).", "r²SCAN+rVV10 single point in our DFT code, with a search for lower electronic states, 15 runs (126 to 132 atoms): 99 to 719 s each on 16 vCPUs (AMD EPYC, Intel Xeon).", "r²SCAN+rVV10 relaxation of a molecule in our DFT code, with the learned potential PET-MAD choosing the steps, 2 runs (2 to 6 atoms): 33 to 123 s each on 8 vCPUs (AMD EPYC, Intel Xeon).", "r²SCAN+rVV10 single point of a molecule in our DFT code, with a search for lower electronic states, 2 runs (2 to 6 atoms): 49 to 50 s each on 8 vCPUs (AMD EPYC, Intel Xeon).", "r²SCAN+rVV10 search for saddles and their ends in our DFT code, with the learned potential PET-MAD choosing the steps (132 atoms): 10,544 s on 16 vCPUs (AMD EPYC).", "search for the lowest product with the learned potential PET-MAD and D3(BJ) (132 atoms): 554 s on 16 vCPUs (AMD EPYC).", "relaxations with the learned potential PET-MAD and D3(BJ) (130 atoms): 56 s on 16 vCPUs (Intel Xeon).", "rev-vdW-DF2 single point in our DFT code, with a search for lower electronic states, 2 runs (126 to 130 atoms): 54 to 619 s each on 16 vCPUs (AMD EPYC, Intel Xeon).", "RPBE single point in our DFT code, with a search for lower electronic states, 2 runs (126 to 130 atoms): 48 to 430 s each on 16 vCPUs (AMD EPYC, Intel Xeon).", "HSE06-D3(BJ) single point in our DFT code, with a search for lower electronic states (130 atoms): 26 s on one H100.", "ωB97M-V single point in our DFT code, with a search for lower electronic states (130 atoms): 56 s on one H100.", "rev-vdW-DF2 single point of a molecule in our DFT code, with a search for lower electronic states, 2 runs (2 to 6 atoms): 16 to 74 s each on 8 vCPUs (AMD EPYC, AMD EPYC 9755).", "RPBE single point of a molecule in our DFT code, with a search for lower electronic states, 2 runs (2 to 6 atoms): 7 to 43 s each on 8 vCPUs (AMD EPYC, AMD EPYC 9755).", "HSE06-D3(BJ) single point of a molecule in our DFT code, with a search for lower electronic states (6 atoms): 13 s on one H200.", "HSE06-D3(BJ) single point of a molecule in our DFT code, with a search for lower electronic states (2 atoms): 12 s on 8 vCPUs (AMD EPYC 9755).", "HSE06-D3(BJ) single point in our DFT code, with a search for lower electronic states (126 atoms): 24 s on one H200.", "rev-vdW-DF2 single points on 5 structures in our DFT code, with a search for lower electronic states (132 atoms): 670 s on 16 vCPUs (Intel Xeon).", "RPBE single points on 5 structures in our DFT code, with a search for lower electronic states (132 atoms): 514 s on 16 vCPUs (Intel Xeon).", "HSE06-D3(BJ) single points on 5 structures in our DFT code, with a search for lower electronic states (132 atoms): 135 s on one H100.", "r²SCAN+rVV10 force constants by finite differences in our DFT code, 6 runs (126 to 132 atoms): 901 to 3,128 s each on 16 vCPUs (AMD EPYC, Intel Xeon).", "r²SCAN+rVV10 force constants by finite differences in our DFT code, 2 runs (2 to 6 atoms): 65 to 578 s each on 8 vCPUs (AMD EPYC, Intel Xeon)."]}